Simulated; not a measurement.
{"formula": "YGa2BO6", "space_group": "C2/c", "property": "Bader charges", "method": {"name": "r²SCAN, with Bader's analysis of the density", "program": "our DFT code", "known_error": "In our tests on over 100 crystals, our DFT code's and VASP's mean charges of an element differed by 0.01 e in the median, and by about 0.3 e at most, in perchlorates, where our DFT code's match a calculation with all the electrons."}, "notes": ["Sites are numbered by element in the order of the structure's list, and are given only where an element's atoms differ by 0.05 e or more.", "A Bader charge is not an oxidation state: in a salt it's usually smaller, and in an alloy it also counts how the atoms share the space.", "Our own script averages the atoms' charges, and gives any maximum of the density on a bond between two like atoms of a non-metal or metalloid to those atoms.", "The remaining notes are on the crystal's structure and ground state.", "The gap in r²SCAN is typically 20 to 30% too narrow, by our tests."], "structure": {"cell": {"a": 10.333, "b": 8.498, "c": 5.88, "beta": 117.74}, "sites": [["Y", "4e", 0, 0.1737, 0.25], ["Ga", "8f", 0.1984, 0.433, 0.1473], ["B", "4e", 0, 0.8221, 0.25], ["O", "8f", 0.0859, 0.2636, 0.9843], ["O", "8f", 0.0994, 0.0755, 0.6931], ["O", "8f", 0.1631, 0.4021, 0.4277]], "relaxed_in": "r²SCAN", "starting_structure": "a calculated one from the Alexandria database"}, "values": {"mean_charges_e": {"Y": 2.31, "Ga": 1.95, "B": 2.44, "O": -1.44}, "charges_of_unlike_sites_e": {"O1": -1.5, "O2": -1.49, "O3": -1.34}, "mean_basin_volumes_Å3": {"Y": 12.3, "Ga": 9.0, "B": 1.1, "O": 13.8}}, "ground_state": {"method": "r²SCAN", "program": "our DFT code", "energy_above_hull_meV_per_atom": 83, "magnetic_order": "none"}, "run_times": {"this_property": ["Our DFT code, r²SCAN single point with Bader charges (20 atoms, 180 k-points): 19 s on 16 vCPUs (AMD EPYC)."]}}